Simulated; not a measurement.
{"material": "amorphous As₃₉Te₆₁", "family": "selector and phase-change alloys", "design": {"base": "Te", "second": "As", "second_percent": 39, "third": null, "third_percent": 0, "fourth": null, "fourth_percent": 0}, "nominal_atomic_percent": {"As": 39.0, "Te": 61.0}, "method": "One cell of this glass, which learned potentials quenched from the melt and DFT then relaxed. One cell's values scatter about the glass's. The melts were cooled under a load, which was chosen to bring six trial glasses near their measured densities. So fast a quench leaves more disorder than a real glass has, and the composition may really crystallise or unmix. VASP then calculated the cells in r²SCAN+rVV10 at one k-point, without spin. A cell counts as relaxed if no force is over 0.15 eV/Å. A learned potential proposes how the ions follow a strain or a field, and directions in which it slides are pinned. That can leave one cell's modulus a fifth too high. The moduli are Voigt's averages, an upper bound. Neighbours are counted within 0.4 Å of the sum of their covalent radii but not across four-membered rings, and their means are over the atoms. The mean bond length averages each kind of bond's median. The formation energy is from the elements' crystals and molecules, whose runs had their own cutoff and k-meshes, with no correction. The electrons' responses are plain r²SCAN's. The spectrum is of independent electrons on a finer mesh, with the empty bands raised by HSE06's shift. Tauc's line is fitted where α is 100,000 to 400,000 per cm. The index is at 1550 nm, from that spectrum alone. The index leaves out the defects' absorption, below the Tauc gap or under 0.25 eV in r²SCAN. A nearly gapless cell's index can be a fifth from the others'.", "check_against_measurements": {"summary": "Against measurements on chalcogenide films and glasses, this method's mean error, and its root-mean-square error in a change, were: density 3% low and 4% (32 cases, and 1 with no value); Young's modulus 14% low and 20% (32 cases); index 7% high and 11% (18 cases); dielectric constant κ 4% high and 24% (8 cases, and 2 with no value); Tauc gap 22% low and 29% (27 cases). Over amorphous materials of all sorts, they were 1% high and 2% for 50 bond lengths, and 1% high and 13% for 53 coordination numbers. Between like materials the Tauc gap did no better than predicting no change. There were too few cases to judge dielectric constant κ. No formation energy or thermal conductivity was compared.", "properties": {"density": {"bar": "met", "least_change_taken_as_resolved": "10%"}, "Young's modulus": {"bar": "missed, with an error in a change of 20%, against a bar of 13% and 44% for predicting no change", "least_change_taken_as_resolved": "22%"}, "refractive index": {"bar": "missed, with an error in a change of 11%, against a bar of 3.5% and 22% for predicting no change", "least_change_taken_as_resolved": "13%"}, "mean bond length": {"bar": "missed, with an error in a change of 2.7% among films, against a bar of 2% and 22% for predicting no change", "least_change_taken_as_resolved": "4%"}, "mean coordination number": {"bar": "missed, with an error in a change of 13% (15% among films), against a bar of 10% and 69% for predicting no change", "least_change_taken_as_resolved": "17%"}}, "failed": {"Tauc gap, between like materials": "an error in a change of 29%, against a bar of 9% and 24% for predicting no change"}}, "atoms_in_the_cell": {"As": 40, "Te": 62}, "density_g_per_cm3": 5.425, "youngs_modulus_gpa": 18.626, "mean_coordination": 2.49, "mean_bond_length_angstrom": 2.669, "formation_energy_ev_per_atom": 0.118, "refractive_index": 4.632, "tauc_gap_ev": 0.577, "bulk_modulus_gpa": 16.505, "shear_modulus_gpa": 7.099, "hse06_gap_between_levels_at_gamma_ev": 0.31, "failures": ["It gave no response to a field. Its gap in r²SCAN is under 0.25 eV, which is too narrow for a finite field."], "structure_from_the_learned_potential": {"cubic_cell_side_angstrom": 14.808, "positions_angstrom": {"As": [[4.989, 0.774, 3.653], [5.835, 1.336, 11.199], [8.448, 14.065, 9.403], [13.412, 5.492, 0.988], [3.271, 7.304, 2.296], [9.299, 9.348, 6.446], [5.202, 8.383, 3.518], [14.698, 11.092, 6.656], [8.877, 0.17, 2.876], [11.478, 0.444, 9.836], [14.609, 11.281, 4.187], [4.658, 10.615, 2.472], [14.214, 1.65, 1.63], [6.263, 12.906, 9.106], [6.09, 3.242, 6.491], [7.094, 13.564, 1.96], [5.735, 5.462, 5.441], [7.451, 1.999, 4.844], [11.599, 13.303, 4.208], [10.552, 3.917, 10.129], [7.32, 3.555, 2.923], [3.736, 2.208, 5.27], [2.184, 1.799, 10.235], [6.875, 9.436, 7.133], [3.836, 4.455, 4.167], [8.759, 2.131, 1.402], [12.252, 10.771, 6.835], [10.003, 7.193, 7.489], [14.035, 13.703, 4.229], [14.68, 11.791, 12.92], [9.284, 6.429, 11.981], [7.728, 9.646, 12.602], [7.063, 10.564, 9.372], [13.626, 7.2, 14.018], [8.442, 12.273, 0.319], [0.458, 4.599, 3.708], [5.171, 2.615, 2.029], [12.85, 2.114, 14.41], [13.652, 0.331, 11.057], [11.672, 6.268, 4.057]], "Te": [[8.526, 14.146, 13.251], [6.382, 10.766, 14.546], [2.683, 13.333, 10.876], [6.484, 12.813, 5.964], [12.009, 10.726, 3.802], [11.052, 14.064, 1.652], [9.928, 12.602, 11.155], [13.005, 4.008, 4.94], [14.463, 13.808, 1.569], [13.829, 7.393, 10.365], [4.525, 6.164, 7.691], [1.708, 4.32, 0.064], [9.292, 5.506, 5.019], [7.993, 3.387, 8.344], [2.637, 9.586, 1.136], [6.585, 1.386, 0.102], [10.044, 8.618, 9.805], [1.429, 6.951, 13.755], [2.227, 14.157, 6.645], [13.254, 9.363, 0.67], [7.717, 11.647, 3.764], [14.475, 7.031, 2.896], [12.048, 1.804, 3.161], [3.983, 2.416, 12.809], [14.788, 3.197, 12.934], [4.747, 9.674, 10.202], [3.035, 11.976, 8.492], [10.161, 1.856, 11.684], [1.262, 1.502, 4.594], [14.379, 12.677, 10.416], [4.777, 6.027, 0.537], [12.514, 7.431, 6.61], [9.447, 8.129, 13.966], [12.464, 2.717, 8.79], [4.48, 1.461, 8.974], [9.143, 13.368, 6.965], [11.857, 10.718, 9.6], [6.941, 7.397, 1.819], [0.597, 1.013, 8.218], [12.753, 14.471, 13.417], [5.442, 13.304, 11.638], [2.175, 0.406, 13.665], [10.854, 5.609, 1.407], [3.323, 11.607, 4.591], [0.046, 5.418, 8.772], [3.777, 13.341, 0.127], [5.778, 7.956, 12.187], [1.636, 9.839, 12.403], [7.067, 7.125, 8.385], [2.179, 4.53, 10.295], [11.696, 5.352, 12.08], [3.422, 9.286, 6.166], [7.889, 4.466, 13.157], [9.763, 2.674, 6.072], [12.379, 10.499, 13.103], [1.888, 5.241, 5.826], [12.552, 13.432, 7.112], [1.052, 9.236, 9.727], [6.214, 4.233, 10.933], [2.729, 14.571, 2.596], [9.129, 8.268, 4.009], [0.686, 8.573, 6.36]]}}, "structure_relaxed_by_dft": {"cubic_cell_side_angstrom": 14.946, "positions_angstrom": {"As": [[5.024, 0.857, 3.547], [5.876, 1.257, 11.4], [8.424, 14.248, 9.558], [13.579, 5.686, 1.096], [3.433, 7.224, 1.926], [9.373, 9.376, 6.699], [5.071, 8.362, 3.527], [14.827, 11.226, 6.729], [8.982, 0.243, 2.915], [11.511, 0.364, 9.931], [14.656, 11.412, 4.233], [4.639, 10.642, 2.471], [14.382, 1.687, 1.559], [6.231, 13.043, 9.263], [6.154, 3.157, 6.733], [7.247, 13.644, 2.003], [5.923, 5.437, 5.775], [7.488, 2.014, 4.951], [11.794, 13.575, 4.31], [10.665, 3.892, 10.357], [7.321, 3.653, 3.081], [3.7, 2.167, 5.222], [2.147, 1.705, 10.17], [6.979, 9.528, 7.426], [4.075, 4.574, 4.348], [8.833, 2.31, 1.565], [12.368, 10.904, 6.967], [10.111, 7.186, 7.65], [14.253, 13.888, 4.247], [14.67, 11.877, 12.977], [9.57, 6.477, 11.974], [7.444, 9.374, 12.791], [7.067, 10.71, 9.63], [13.728, 7.342, 14.184], [8.626, 12.341, 0.37], [0.578, 4.762, 3.721], [5.184, 2.798, 1.994], [12.965, 2.113, 14.419], [13.761, 0.293, 11.054], [11.931, 6.372, 4.151]], "Te": [[8.503, 14.205, 13.428], [6.566, 10.731, 14.851], [2.696, 13.33, 10.979], [6.443, 13.042, 6.058], [12.024, 10.979, 3.855], [11.124, 14.485, 1.559], [9.896, 12.771, 11.372], [13.279, 4.121, 4.969], [14.608, 13.996, 1.566], [13.996, 7.267, 10.474], [4.66, 6.332, 7.894], [1.567, 4.284, 14.802], [9.473, 5.612, 5.053], [8.191, 3.288, 8.431], [2.716, 9.534, 1.043], [6.69, 1.767, 0.076], [10.179, 8.721, 9.931], [1.384, 6.919, 13.755], [2.592, 14.302, 6.68], [13.524, 9.542, 0.665], [7.733, 11.815, 3.894], [14.524, 7.349, 2.946], [12.231, 1.832, 3.106], [4.042, 2.331, 13.024], [14.897, 3.119, 12.867], [4.634, 9.749, 10.033], [3.203, 11.875, 8.645], [10.319, 1.764, 11.85], [1.293, 2.019, 4.208], [14.531, 12.782, 10.451], [5.29, 6.26, 0.122], [12.596, 7.452, 6.799], [9.306, 7.982, 14.092], [12.282, 2.63, 8.713], [4.545, 1.394, 9.152], [9.065, 13.691, 7.073], [12.001, 10.848, 9.667], [7.103, 7.402, 2.194], [0.776, 0.925, 8.007], [12.944, 14.615, 13.471], [5.446, 13.396, 11.794], [2.299, 0.308, 13.8], [11.02, 5.776, 1.524], [3.261, 11.68, 4.538], [14.899, 5.379, 8.715], [3.888, 13.449, 0.276], [5.156, 7.976, 12.809], [1.454, 9.883, 12.461], [7.084, 7.337, 8.898], [2.201, 4.405, 10.033], [11.944, 5.348, 12.259], [3.356, 9.409, 6.183], [8.197, 4.362, 12.968], [9.847, 2.725, 5.995], [12.349, 10.708, 13.344], [2.075, 5.42, 5.799], [12.518, 13.575, 7.039], [0.961, 9.257, 9.802], [6.408, 4.141, 10.866], [2.853, 14.579, 2.655], [9.138, 8.458, 4.177], [0.666, 8.703, 6.346]]}}, "run_times": ["melt and quench on a learned NEP in LAMMPS, and an anneal on PET-MAD-S 1.6, 6 runs (98 to 102 atoms): 620 to 680 s each on 4 vCPUs (Intel Xeon).", "r²SCAN+rVV10 relaxation in VASP, 6 runs (98 to 102 atoms): 934 to 2,584 s each on 16 vCPUs (AMD EPYC, Intel Xeon).", "a step, with no result, 4 runs: 104 to 144 s each on 16 vCPUs (AMD EPYC, Intel Xeon).", "r²SCAN+rVV10 elastic constants in VASP, 6 runs (98 to 102 atoms): 768 to 1,751 s each on 16 vCPUs (AMD EPYC, Intel Xeon).", "HSE06 levels in VASP, 4 runs (98 to 102 atoms): 189 to 248 s each on 16 vCPUs (Intel Xeon).", "r²SCAN optical spectrum in VASP, 4 runs (98 to 102 atoms): 447 to 845 s each on 16 vCPUs (AMD EPYC, Intel Xeon)."]}